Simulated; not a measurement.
{"formula": "C6H14N2", "space_group": "P2_1/c", "property": "refractive index and optical absorption", "method": {"name": "r²SCAN+rVV10 by independent particles, moved to HSE06's gap, without excitons, local fields, phonons or spin–orbit coupling", "program": "dft", "known_error": "In our tests on three crystals of molecules or rare-gas atoms the refractive index was 6 to 9% too high, partly because their relaxed cells are denser than the measured ones."}, "notes": ["The onsets rest on HSE06's gap, which is too narrow in such crystals, and leave out excitons, which lower a real edge and so take back much of that error, or reverse it. In our two tests, that gap lay 0.3 and 0.4 eV above the measured edge of absorption.", "Coordinates of k are in the reciprocal axes of the conventional cell.", "The remaining notes are on the crystal's structure and ground state.", "In a crystal of molecules, the gap in r²SCAN+rVV10 was typically 35 to 45% narrower than by G₀W₀ in our tests."], "caution": "The crystal's structure or ground state is in some doubt; see the notes after the results.", "structure": {"cell": {"a": 5.717, "b": 10.753, "c": 5.405, "beta": 98.48}, "sites": [["C", "4e", 0.0583, 0.1143, 0.3981], ["C", "4e", 0.2129, 0.0543, 0.6171], ["C", "4e", 0.3314, 0.6372, 0.3233], ["H", "4e", 0.0743, 0.2156, 0.4112], ["H", "4e", 0.1201, 0.0852, 0.2221], ["H", "4e", 0.1619, 0.0907, 0.7933], ["H", "4e", 0.2808, 0.603, 0.5011], ["H", "4e", 0.3086, 0.7381, 0.3186], ["H", "4e", 0.3985, 0.0788, 0.6146], ["H", "4e", 0.5178, 0.615, 0.3235], ["N", "4e", 0.1891, 0.5806, 0.1077]], "relaxed_in": "r²SCAN+rVV10", "starting_structure": "a measured one from the Crystallography Open Database"}, "values": {"refractive_index_at_long_wavelengths": 1.62, "electronic_permittivity": 2.62, "refractive_index_at_589_nm": 1.63, "refractive_index_at_589_nm_by_polarisation": {"at 28° from a": 1.62, "along b": 1.62, "at 20° from c": 1.67}, "birefringence_at_long_wavelengths": 0.039, "birefringence_at_589_nm": 0.048, "abbe_number": 52, "onset_of_direct_absorption_at_1_per_μm_eV": 5.91, "onset_above_band_gap_eV": 0.02, "onset_of_direct_absorption_at_10_per_μm_eV": 6.02, "direct_absorption_at_589_nm_per_μm": 0, "efficiency_of_an_ideal_solar_cell_0.5_μm_thick_by_direct_absorption_percent": 0.0}, "ground_state": {"method": "r²SCAN+rVV10", "program": "dft", "energy_above_hull_meV_per_atom": 122, "magnetic_order": "none"}, "notes_on_the_results": {"notes": ["Every transition is moved up by 1.02 eV, which makes the least direct gap 5.91 eV, as in HSE06. The band gap in HSE06 is 5.89 eV, and without phonons nothing is absorbed between the two.", "The transition across r²SCAN+rVV10's least direct gap, at a point near k = (0.05, 0, 0.45), is allowed: its Kane energy 2|p|²/m is 2.20 eV, as a mean over polarisations. That is summed over the 2 transitions within about 0.03 eV of the lowest.", "Some polarisation reaches 1 per μm at 5.91 eV, and at 6.31 eV all of them do, a spread of 0.40 eV. The first polarisation lies at 17° from c and the last at 26° from a, 90° apart.", "Up to 13 eV, the mean ε₂, smoothed by 0.1 eV, has peaks of 1.6 at 6.5 eV and 1.2 at 8.4 eV.", "The remaining notes are on the crystal's structure and ground state.", "Its volume ends 9% smaller and its cell's c ends 6% shorter than in the measured structure from which it began. The calculation leaves out thermal and zero-point expansion.", "Learned potentials relaxed some other structures of this formula and put them higher, and DFT didn't calculate them, so one may still be lower."]}, "run_times": {"this_property": ["HSE06 single point with band energies (44 atoms, 18 k-points, bands at 8 k-points): 14 s on 16 vCPUs (AMD EPYC).", "r²SCAN+rVV10 single point with independent-particle optics (44 atoms, 60 k-points, 139 bands, k·p interpolation between the k-points): 21 s on 16 vCPUs (AMD EPYC).", "r²SCAN+rVV10 single point with independent-particle optics (44 atoms, 60 k-points, 1 k-point for the optics, 65 empty bands): 15 s on 16 vCPUs (AMD EPYC).", "Together these used 13 vCPU-minutes."]}}